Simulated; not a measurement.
{"formula": "YScNi2Sb2", "space_group": "Pm", "property": "refractive index and optical absorption", "method": {"name": "r²SCAN with spin–orbit coupling, by independent particles, with the shift that would give HSE06's gap without the coupling, and without excitons, local fields or phonons", "program": "dft", "known_error": "In our tests it missed 15 measured gaps of compounds of Tl, Pb or Bi by 0.4 eV on average, mostly too low, and eight refractive indices were 4% too high."}, "notes": ["Each transition is smeared by 0.1 eV, which limits how well an onset is placed.", "The onsets share the error of HSE06's gap. In our tests on eight compounds of Cr, Fe, Co or Ni without moments, HSE06's gap was always wider than the measured one, by 0.5 to 2.3 eV, about as much as it lay above plain r²SCAN's."], "caution": "Some of these results are doubtful; see the notes after them.", "values": {"refractive_index_at_long_wavelengths": 4.13, "electronic_permittivity": 17.0, "refractive_index_at_589_nm": 4.34, "refractive_index_at_589_nm_by_polarisation": {"nearly perpendicular to the ab plane": 4.29, "at 7° from a": 4.37, "along b": 4.37}, "birefringence_at_long_wavelengths": 0.022, "birefringence_at_589_nm": 0.084, "abbe_number": null, "onset_of_direct_absorption_at_1_per_μm_eV": 1.18, "onset_above_band_gap_eV": 0.83, "onset_of_direct_absorption_at_10_per_μm_eV": 1.35, "direct_absorption_at_589_nm_per_μm": 45, "efficiency_of_an_ideal_solar_cell_0.5_μm_thick_by_direct_absorption_percent": 4.3}, "structure": {"cell": {"a": 8.79, "b": 4.386, "c": 13.163, "beta": 109.38}, "sites": [["Y", "1a", 0, 0, 0], ["Y", "1a", 0.2495, 0, 0.5001], ["Y", "1a", 0.5016, 0, 0.002], ["Y", "1b", 0.125, 0.5, 0.7493], ["Sc", "1a", 0.7471, 0, 0.4981], ["Sc", "1b", 0.376, 0.5, 0.2518], ["Sc", "1b", 0.6249, 0.5, 0.7484], ["Sc", "1b", 0.8739, 0.5, 0.2503], ["Ni", "1a", 0.1882, 0, 0.8755], ["Ni", "1a", 0.4413, 0, 0.3727], ["Ni", "1a", 0.6859, 0, 0.8692], ["Ni", "1a", 0.9296, 0, 0.3724], ["Ni", "1b", 0.0656, 0.5, 0.1328], ["Ni", "1b", 0.3236, 0.5, 0.628], ["Ni", "1b", 0.567, 0.5, 0.1334], ["Ni", "1b", 0.8043, 0.5, 0.6202], ["Sb", "1a", 0.125, 0, 0.2515], ["Sb", "1a", 0.382, 0, 0.7503], ["Sb", "1a", 0.6264, 0, 0.2535], ["Sb", "1a", 0.8661, 0, 0.7445], ["Sb", "1b", 0.2527, 0.5, 0.0053], ["Sb", "1b", 0.5043, 0.5, 0.498], ["Sb", "1b", 0.7506, 0.5, 0.0002], ["Sb", "1b", 0.9899, 0.5, 0.4959]], "relaxed_in": "r²SCAN", "starting_structure": "a calculated one from the Open Quantum Materials Database"}, "ground_state": {"method": "r²SCAN", "program": "dft", "energy_above_hull_meV_per_atom": 14, "magnetic_order": "none"}, "notes_on_the_results": {"notes": ["Every transition is moved up by 0.03 eV, which without the coupling would make the least direct gap 0.38 eV, as in HSE06. The coupling narrows r²SCAN's least direct gap by 0.03 eV, to 0.32 eV, which the shift makes 0.35 eV. It narrows r²SCAN's band gap by 0.03 eV, and the same change turns the 0.38 eV in HSE06 into 0.35 eV.", "Direct absorption that is under 1 per μm, but can still matter in a thick piece, begins at the least direct gap of 0.35 eV.", "The polarisations' onsets lie close together: their spread, from where one reaches 1 per μm to where all do, is 0.01 eV.", "Up to 7 eV, the mean ε₂, smoothed by 0.1 eV, has a peak of 18 at 2.0 eV.", "Light of 589 nm lies above the direct gap, so the index there is the real part of a complex one, which we haven't tested and which can change fast with the wavelength. The mean index doesn't rise from 656 nm to 486, where it is 4.83 and 3.78, so it has no Abbe number.", "Sunlight (AM1.5G) offers 67.7 mA/cm² above the band gap of 0.35 eV, of which a film 500 nm thick on a mirror, with no reflection at its front, absorbs 43.1. With only the radiative loss of a perfect absorber with that gap, a film's efficiency would be 4.3%.", "Without the coupling, by the same functional and shift, absorption would reach 1 per μm at 1.22 eV, which is 0.84 eV above its band gap of 0.38 eV; at 589 nm the absorption would be 46 per μm and the index 4.33; a film's efficiency would be 5.1%.", "The coupling could be strong enough here to have inverted the bands, which this crystal's symmetry wouldn't show. If it has, this isn't an ordinary insulator's spectrum.", "The remaining notes are on the crystal's structure and ground state.", "The ground state's band edges weren't searched for again with spin–orbit coupling, so its gap with that may be too wide.", "Without spin–orbit coupling, a narrow gap in r²SCAN of a compound of Sb, Te, Hg or Tl can be too wide as well as too narrow."]}, "run_times": {"this_property": ["r²SCAN single point (24 atoms, 18 k-points): 28 s on 4 vCPUs (AMD EPYC).", "HSE06 single point with band energies (24 atoms, 36 k-points, bands at 4 k-points): 68 s on 32 vCPUs (AMD EPYC).", "r²SCAN+SOC single point with band energies (24 atoms, 36 k-points, with a search for the band edges over many further k-points): 64 s on 16 vCPUs (AMD EPYC).", "r²SCAN+SOC ground state and band symmetries (24 atoms, 48 k-points): 12 min on 16 vCPUs (AMD EPYC).", "r²SCAN+SOC single point with independent-particle optics (24 atoms, 50 k-points, 400-point k-mesh for the optics, 696 bands): 25 min on 16 vCPUs (AMD EPYC).", "r²SCAN single point with independent-particle optics, 2 runs (24 atoms, 348 bands): 3.2 min (80 k-points, k·p interpolation between the k-points) and 4.0 min (50 k-points, 400-point k-mesh for the optics) on 16 vCPUs (AMD EPYC).", "Together these used 13 vCPU-hours."]}}